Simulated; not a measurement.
{"formula": "Ag2Ga2Se3S", "space_group": "C2", "property": "point defect", "of": {"defect": "Se on S's site"}, "method": {"name": "HSE06 supercell at one k-point, with the atoms held where r²SCAN left them after a search in PBEsol, and corrected for its size", "program": "VASP 6.6.1, with our DFT code for the band gap and the permittivities, and pydefect 0.10.1 for the correction", "known_error": "This sort of defect wasn't checked systematically, but donors' levels deeper than 0.1 eV were 0.3 eV from measured ones on average, and anion vacancies' 0.5 eV."}, "notes": ["Charges from +2 to −2 were calculated, in a supercell of 48 atoms whose images lie 10.9 Å apart. There, at one mean-value k-point, away from Γ, VASP relaxed 13 defect structures with PBEsol, and then, with r²SCAN, the best at each charge that the defect held. A relaxation stops, often at its first step in the second functional, once it is predicted to gain under 4 meV more in the first or 8 meV in the second, and that gain is counted. One that runs out of steps may have up to 50 meV left. The size correction (after Kumagai and Oba) uses a static permittivity of 10.1 to 10.4 by axis.", "VASP then ran HSE06 on one of the defect's structures and on the perfect cell, with the atoms held. Those are the states that were stable in r²SCAN or might become so, and the hybrid hasn't tested any other charge. The valence-band top is the perfect cell's highest level, moved by r²SCAN's step from its k-point to the true top, and the gap of 1.6 eV is HSE06's by our DFT code.", "An electron that might trap itself beside it wasn't sought. Only the nearest neighbours are listed, so longer bonds may be left out.", "The remaining notes are on the crystal's structure and ground state.", "r²SCAN puts Cu's and Ag's filled d levels too high, so such a compound's gap is typically 0.6 to 1.1 eV too narrow, and can close."], "structure": {"cell": {"a": 12.29, "b": 6.011, "c": 5.883, "beta": 118.43}, "sites": [["Ag", "4c", 0.1139, 0, 0.8276], ["Ga", "4c", 0.1246, 0.4961, 0.3764], ["Se", "2a", 0, 0.7206, 0], ["Se", "4c", 0.2429, 0.2359, 0.2699], ["S", "2b", 0, 0.3002, 0.5]], "relaxed_in": "r²SCAN", "starting_structure": "a calculated one from the Materials Project"}, "values": {"host_band_gap_eV": 1.64, "stable_charges": [0], "transition_levels": []}, "ground_state": {"method": "r²SCAN", "program": "our DFT code", "energy_above_hull_meV_per_atom": 2, "magnetic_order": "none"}, "notes_on_the_results": {"notes": ["The defect is neutral at every Fermi level, with no level found in the gap. No positive state was found to be stable in the gap. No negative state was found to be stable in the gap.", "Counting from the valence-band top, the study from r²SCAN's energies, in the same gap, has no level in the gap.", "At a charge of 0, it has 2 Ga at 2.41 Å and 2 Ag at 2.62 Å, where S had 2 Ga at 2.31 Å and 2 Ag at 2.52 Å."]}, "run_times": {"this_property": ["Our DFT code, r²SCAN single point (8 atoms, 60 k-points): 11 s on 4 vCPUs (AMD EPYC).", "Our DFT code, HSE06 single point with band energies (8 atoms, 75 k-points, bands at 1 k-point): 1.7 min on 16 vCPUs (AMD EPYC).", "Our DFT code, r²SCAN single point with band energies (8 atoms, 5×5×5 k-mesh, bands at 4 k-points): 20 s on 4 vCPUs (AMD EPYC).", "Our DFT code, r²SCAN DFPT Γ-point phonons, permittivity and Born charges with their ground state (8 atoms, 135 k-points, 594-point k-mesh for the density and further k-points of its own for the field's response): 5.2 min on 16 vCPUs (AMD EPYC).", "pydefect, finite-size charge corrections, 12 runs: 2 to 3 s each on 4 vCPUs (AMD EPYC), summing to 27 s.", "Its runs, timed or not, include those on the perfect crystal, and the semilocal search for the defect's structures."]}}